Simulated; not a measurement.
{"formula": "Ca2Pd12P7", "space_group": "P-3", "property": "optical response and colour of a metal", "method": {"name": "r²SCAN", "program": "dft", "known_error": "In our tests on 21 metals, its reflectance near 633 nm missed the measured one by 4 percentage points in the median, but by 19 to 28 in copper, TiN and AuAl₂, and in an earlier test by 38 in VN."}, "notes": ["The spectrum is that of independent particles, without local fields or spin–orbit coupling. The free electrons' damping isn't calculated, but taken as 0.1 eV. The transitions between bands are smeared by 0.1 eV, and their lifetimes, which would smooth peaks and dips, are left out.", "A reflectance is a flat surface's at normal incidence, and the colour is that of its mirror reflection in daylight. They and ε are means over polarisations. The film is free-standing and has that mean ε, and the sunlight is AM1.5G. The sphere is far smaller than the wavelength, and a value for a range is a mean over photon energy.", "The lowest plasmon is taken as the first energy at which ε₁ rises through zero with an ε₂ under 2, or under 5 if that zero is sharp. The strongest peak of energy loss can lie far higher. Over 8 eV ε₁ often grazes zero, so the plasmon can be many eV wide, and another zero could have counted. Its energy hasn't been tested against measurement."], "values": {"unscreened_plasma_energy_of_free_electrons_eV": 2.58, "least_unscreened_plasma_energy_over_polarisations_eV": 2.32, "polarisation_of_plasmon_and_onset": "along c", "lowest_plasmon_eV": 16.62, "interband_onset_eV": null, "reflectance_percent": {"450 nm": 42, "550 nm": 51, "633 nm": 54, "650 nm": 54}, "permittivity_at_633_nm": {"ε1": -3.8, "ε2": 16}, "interband_ε2": {"0.5 eV": 52, "0.75 eV": 40, "1 eV": 40, "1.25 eV": 31, "1.5 eV": 25, "2 eV": 16, "3 eV": 7.7, "5 eV": 6.6}, "plasmonic_quality_−ε1/ε2_at_633_nm": 0.23, "colour_CIELAB": {"L*": 77, "a*": -1, "b*": 10, "C*": 10}, "sunlight_absorbed_by_an_opaque_piece_percent": 44, "daylight_through_a_10_nm_film_percent": 33, "width_of_hyperbolic_range_eV": 0.0, "absorption_of_a_small_sphere_in_water_um2_per_um3": {"400 to 700 nm": 22, "700 to 1350 nm": 5.8}, "mean_interband_ε2_from_800_to_2500_nm": 36}, "structure": {"cell": {"a": 9.726, "c": 4.001}, "sites": [["Ca", "2d", "1/3", "2/3", 0.2485], ["Pd", "6g", 0.0613, 0.4394, 0.7484], ["Pd", "6g", 0.1018, 0.2493, 0.2606], ["P", "1a", 0, 0, 0], ["P", "6g", 0.1188, 0.7058, 0.7475]], "relaxed_in": "r²SCAN", "starting_structure": "a calculated one from the Alexandria database"}, "ground_state": {"method": "r²SCAN", "program": "dft", "energy_above_hull_meV_per_atom": 25, "magnetic_order": "none"}, "notes_on_the_results": {"notes": ["The free electrons' plasma energy is 2.58 eV (2.3 across c and 3.0 along c). The plasmon is given for light polarised along c, where the crystal conducts best. That polarisation's ε₁ first rises through zero at 2.06 eV, but with an ε₂ of 9.4 that is too damped to count as a plasmon. The lowest zero that is sharp, or has little loss, is the plasmon at 16.62 eV.", "For light polarised along c, the ε₂ of the transitions between bands is already over 1 at 0.3 eV, the lowest energy that is looked at, so no onset is given. A clear window, in which it stays under 1 just above the plasmon, is looked for only where the plasmon lies under 5 eV.", "At 633 nm, by axis, ε is −5.4 + 19i across c and −0.59 + 9.9i along c. Depending on the polarisation, it reflects 59% across c and 43% along c, a contrast of 16 points.", "The absorption of a small sphere of it in water has no strong, clear peak between 0.5 and 5 eV, but rises to 61 μm² per μm³ by 5 eV. The sphere's plasmon needs ε₁ near −3.5 and a small ε₂.", "From 2.07 eV to 3.04 eV, ε₁ is negative for one polarisation and positive for another, and that is the widest of several such stretches. But to count as hyperbolic it has to be larger in size than ε₂ in both, and no such range is 0.05 eV wide. Within that stretch it comes nearest at 2.74 eV, where ε is −2.3 + 9.1i across c and 1.9 + 7.5i along c."]}, "run_times": {"this_property": ["r²SCAN single point with independent-particle optics (21 atoms, 192 k-points, 307 bands, k·p interpolation between the k-points): 68 s on 16 vCPUs (AMD EPYC)."]}}